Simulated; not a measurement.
{"material": "amorphous SiO₂/largely crystalline HfO₂ with an oxide layer of 50% Be and 50% P, at 3.6×10¹⁴ cations/cm²", "family": "thinner and thicker dipole layers between amorphous silica and largely crystalline hafnia", "design": {"dopant": "P", "codopant": "Be", "share": 50, "cations": 4}, "added_cations_1e14_per_cm2": {"Be": 1.81, "P": 1.81}, "method": "Learned potentials made this structure. NEP89 quenched the two films, and PET-MAD relaxed them, and then, with every mass set to 25 u, melted the middle of the stack at 5000 K, held it at 3200 K for 4.5 ps, cooled it to 1400 K in 9 ps and then to 100 K, and relaxed it. r²SCAN at 500 eV (PAW, Γ point, dipole correction) then relaxed it for up to 12 steps, towards 0.12 eV/Å. Atoms tagged 0 stayed where the potentials put them, and those tagged 2 moved as one body. The undoped stacks' and crystalline oxides' values were calculated beforehand in the DFT code, with the same PAW files. A threshold shift is the vacuum step of a blank, which is the same stack with a layer of HfO₂, less this stack's. In trials with P alone, at eight cations a cell, no chain of bonds joined the silica to the hafnia in 3 of 16 cells. The shift of such a cell is that of two separate faces with the oxide between them, and not of a bonded gate stack. The blank's layer has as many cations as this one. What HSE06 adds to the blank is taken from a blank with eight. No cell was tested for whether bonds still join the silica to the hafnia.", "check_against_measurements": "At this dose the method failed its check. With La, Al and Y, mean shifts from the blank were 0.165 V off, where predicting no shift gives 0.166, though the three came out in the measured order. From the stack with no layer, which wasn't the check's zero, they were 0.05 V off. The measured values were interpolated or scaled from other doses, and the other elements and quantities are unchecked at this one. No measured shift was compared for Be. No measured shift was compared for P.", "limits": "There is no silicon channel, gate metal or fixed charge, and the layer was put at the interface by hand. The potentials have no explicit long-range electrostatics. PET-MAD's energies favour large dipoles more than r²SCAN's do, so it probably exaggerates differences between layers. The slab's free faces can set its gap. The melt's height is fixed by an assumed volume for each oxide, which the added thickness mostly repeats.", "note": "This is one small glass. Its step scatters from glass to glass by 0.6 to 1.2 V, depending on the layer, so only the mean of many is a prediction. A state's shares are as the DFT code divides it among the atoms, and another division would give other shares.", "zero_of_the_shifts": "The blank only adds HfO₂ to HfO₂, which should shift nothing, yet its vacuum step lies 0.21 ± 0.05 V from that of the stack with no layer, for an unknown cause. So the zero of these shifts is unsure by about that much, and those from the blank were mostly more negative than the measured ones. This layer's mean shift is negative from the blank and positive from the stack with no layer, so the calculation doesn't show which way it moves a threshold.", "threshold_shift_of_all_cells_V": {"mean": -0.17, "standard_error": 0.089, "cells": 127, "mean_from_the_stack_with_no_layer": 0.041}, "r2SCAN": {"vacuum_step_hafnia_less_silica_eV": -0.938, "slab_gap_eV": 4.022, "highest_filled_state_shares": {"O": 0.95, "Si": 0.0, "Hf": 0.05, "Be": 0.0, "P": 0.0}, "lowest_empty_state_shares": {"O": 0.4, "Si": 0.0, "Hf": 0.6, "Be": 0.0, "P": 0.0}, "threshold_shift_V": -0.722, "largest_force_left_eV_per_angstrom": 0.075, "dopants": {"Be": {"effective_coordination_number": 3.11, "oxygen_bond_angstrom": 1.562, "share_of_its_oxygens_on_Si": 0.8, "share_of_its_oxygens_on_Hf": 0.0}, "P": {"effective_coordination_number": 3.9, "oxygen_bond_angstrom": 1.533, "share_of_its_oxygens_on_Si": 0.5, "share_of_its_oxygens_on_Hf": 0.25}}, "Si_O_Si_bridges": 40, "oxygens_on_one_Si": 16, "O_O_bonds": 0}, "structure_from_the_learned_potentials": {"cell_angstrom": [10.5, 10.5, 28.0], "elements": "O Si O O O O Si O O O Si O O O Si O O Si O Si O Si O O O Si O Si Si O Si Si O O O O Si O O O O O Si O O O O O Si Si Si Si O O O O O O O O Si O O Si Si Si O O Si O Si O O Hf O Hf Hf Hf Hf O Hf O Hf Hf O O Hf O Hf O Hf O Hf O O Hf O O O Hf O Hf O O O O O O O O O O Hf O O O O O O O O O O O Hf Hf Hf O Hf O O Hf O O O O Hf O Hf O Hf O O O Be Be O O O O P O P O O", "tags": "01010000100110100100010101110100001000111101111011010101101111101001001111221122122112121211222211111221222112212122211112221221111212111222212111111111111", "positions_angstrom": [[2.121, 7.28, 5.36], [6.245, 8.449, 10.107], [10.264, 1.556, 8.095], [6.056, 0.712, 11.98], [2.691, 8.242, 7.849], [8.355, 8.876, 6.914], [4.831, 10.38, 6.243], [0.05, 10.174, 6.134], [8.777, 0.176, 12.246], [6.27, 8.581, 8.482], [0.687, 0.964, 6.871], [1.977, 8.832, 12.343], [3.878, 0.04, 12.675], [10.127, 7.461, 5.731], [1.027, 7.79, 11.584], [0.096, 8.623, 8.146], [5.405, 4.219, 6.509], [5.895, 5.434, 10.223], [1.073, 3.748, 7.699], [0.381, 2.865, 8.854], [3.674, 9.359, 5.665], [8.456, 3.74, 10.677], [3.021, 3.514, 5.836], [0.398, 4.324, 13.537], [0.8, 4.905, 5.376], [7.588, 1.273, 12.215], [7.57, 2.034, 13.633], [3.771, 0.647, 17.646], [0.868, 6.426, 5.943], [2.314, 1.251, 17.293], [1.425, 3.586, 6.124], [3.498, 0.993, 8.466], [4.831, 1.484, 5.769], [4.603, 10.494, 7.836], [7.64, 8.97, 10.758], [6.742, 6.724, 6.752], [9.913, 8.779, 6.684], [4.023, 2.496, 8.068], [3.516, 0.915, 10.11], [3.369, 2.808, 11.894], [6.225, 6.923, 10.667], [7.238, 4.56, 10.037], [6.857, 8.356, 6.996], [4.89, 4.82, 11.363], [2.921, 4.853, 13.339], [9.702, 3.654, 9.64], [7.925, 2.26, 10.985], [1.055, 6.288, 7.562], [4.154, 4.04, 12.576], [9.292, 4.919, 13.536], [1.317, 7.613, 8.452], [9.208, 7.844, 14.556], [0.813, 2.128, 5.721], [8.152, 8.484, 13.459], [2.126, 0.716, 7.613], [1.799, 0.254, 14.363], [1.555, 0.859, 11.866], [6.137, 9.443, 6.0], [10.021, 8.338, 11.594], [1.44, 7.419, 10.055], [2.268, 10.316, 12.917], [1.551, 2.6, 9.931], [5.148, 3.624, 13.768], [5.452, 5.758, 7.123], [8.633, 9.078, 12.02], [3.242, 7.932, 6.331], [4.287, 6.706, 6.516], [4.958, 9.213, 10.595], [4.372, 2.923, 6.525], [5.309, 5.519, 8.729], [2.446, 1.859, 11.013], [6.015, 10.279, 14.472], [9.518, 9.777, 17.028], [7.881, 5.809, 17.117], [2.588, 3.4, 20.619], [4.338, 4.814, 21.105], [4.417, 5.806, 17.455], [6.7, 3.185, 14.947], [4.338, 10.061, 21.119], [6.092, 5.926, 20.825], [6.24, 8.291, 18.509], [9.587, 3.396, 20.623], [0.838, 4.812, 21.105], [2.467, 8.326, 18.477], [4.629, 8.385, 15.525], [2.588, 0.674, 20.823], [9.66, 8.541, 18.578], [4.337, 8.687, 22.59], [9.641, 3.148, 18.446], [7.834, 3.439, 22.578], [0.78, 10.328, 16.013], [6.156, 4.43, 16.716], [9.589, 2.145, 22.207], [2.587, 8.648, 20.635], [4.335, 3.442, 22.576], [0.839, 10.06, 21.119], [9.551, 1.83, 16.837], [2.74, 6.77, 17.163], [7.858, 1.993, 18.848], [1.108, 5.558, 17.064], [8.01, 7.226, 18.624], [7.84, 4.812, 21.109], [0.838, 6.246, 22.636], [6.103, 6.846, 17.084], [4.339, 1.003, 22.635], [6.085, 3.402, 20.621], [6.086, 8.649, 20.635], [0.55, 7.172, 18.192], [0.943, 4.572, 18.915], [0.839, 1.002, 22.637], [0.841, 3.44, 22.576], [7.793, 9.79, 18.99], [2.588, 7.393, 22.214], [7.764, 4.54, 18.856], [7.844, 6.246, 22.639], [9.588, 0.669, 20.828], [6.09, 0.674, 20.825], [0.855, 9.585, 19.094], [2.693, 4.246, 17.008], [6.463, 9.6, 16.834], [0.686, 2.094, 18.971], [9.59, 5.924, 20.821], [9.586, 8.645, 20.634], [4.338, 6.247, 22.634], [6.188, 3.152, 18.426], [7.837, 10.059, 21.121], [6.089, 2.15, 22.206], [9.693, 4.742, 17.012], [2.385, 2.962, 18.561], [6.643, 1.971, 16.57], [4.051, 9.912, 18.71], [2.589, 2.15, 22.204], [4.416, 1.969, 18.409], [2.587, 5.926, 20.82], [4.424, 7.353, 18.849], [10.419, 8.874, 14.801], [8.023, 0.649, 17.357], [7.839, 1.001, 22.64], [9.59, 7.392, 22.214], [0.838, 8.687, 22.59], [6.09, 7.395, 22.216], [2.105, 9.233, 16.783], [7.834, 8.686, 22.592], [4.443, 0.338, 16.206], [4.688, 0.029, 11.199], [5.297, 0.199, 13.233], [9.577, 6.474, 13.717], [8.212, 4.492, 14.678], [1.292, 6.367, 12.386], [8.612, 7.262, 15.941], [1.513, 5.433, 13.603], [4.543, 4.53, 18.969], [5.345, 9.651, 15.696], [1.456, 6.021, 14.979], [8.83, 4.491, 12.061]]}, "structure_after_r2SCAN": {"cell_angstrom": [10.5, 10.5, 28.0], "elements": "O Si O O O O Si O O O Si O O O Si O O Si O Si O Si O O O Si O Si Si O Si Si O O O O Si O O O O O Si O O O O O Si Si Si Si O O O O O O O O Si O O Si Si Si O O Si O Si O O Hf O Hf Hf Hf Hf O Hf O Hf Hf O O Hf O Hf O Hf O Hf O O Hf O O O Hf O Hf O O O O O O O O O O Hf O O O O O O O O O O O Hf Hf Hf O Hf O O Hf O O O O Hf O Hf O Hf O O O Be Be O O O O P O P O O", "tags": "01010000100110100100010101110100001000111101111011010101101111101001001111221122122112121211222211111221222112212122211112221221111212111222212111111111111", "positions_angstrom": [[2.121, 7.28, 5.36], [6.241, 8.387, 10.106], [10.264, 1.556, 8.095], [6.08, 0.706, 11.829], [2.691, 8.242, 7.849], [8.355, 8.876, 6.914], [4.831, 10.38, 6.243], [0.05, 10.174, 6.134], [8.79, 0.106, 12.132], [6.27, 8.581, 8.482], [0.687, 0.964, 6.871], [2.066, 8.744, 12.349], [3.925, 0.016, 12.607], [10.127, 7.461, 5.731], [1.086, 7.754, 11.566], [0.096, 8.623, 8.146], [5.405, 4.219, 6.509], [5.883, 5.384, 10.216], [1.073, 3.748, 7.699], [0.381, 2.865, 8.854], [3.674, 9.359, 5.665], [8.457, 3.695, 10.604], [3.021, 3.514, 5.836], [0.433, 4.236, 13.424], [0.8, 4.905, 5.376], [7.63, 1.221, 12.043], [7.656, 2.022, 13.435], [3.938, 0.423, 17.432], [0.868, 6.426, 5.943], [2.498, 1.071, 17.094], [1.425, 3.586, 6.124], [3.498, 0.993, 8.466], [4.831, 1.484, 5.769], [4.603, 10.494, 7.836], [7.656, 8.838, 10.763], [6.742, 6.724, 6.752], [9.913, 8.779, 6.684], [4.023, 2.496, 8.068], [3.524, 0.889, 10.094], [3.32, 2.728, 11.897], [6.17, 6.869, 10.69], [7.229, 4.525, 10.004], [6.857, 8.356, 6.996], [4.879, 4.71, 11.312], [2.953, 4.797, 13.29], [9.723, 3.712, 9.598], [7.996, 2.174, 10.794], [1.055, 6.288, 7.562], [4.15, 3.945, 12.533], [9.329, 4.832, 13.459], [1.317, 7.613, 8.452], [9.394, 7.754, 14.474], [0.813, 2.128, 5.721], [8.264, 8.432, 13.467], [2.126, 0.716, 7.613], [1.88, 0.253, 14.31], [1.558, 0.728, 11.804], [6.137, 9.443, 6.0], [10.085, 8.306, 11.554], [1.492, 7.415, 10.034], [2.327, 10.248, 12.885], [1.53, 2.558, 9.936], [5.161, 3.505, 13.695], [5.452, 5.758, 7.123], [8.679, 8.999, 11.998], [3.242, 7.932, 6.331], [4.287, 6.706, 6.516], [4.96, 9.173, 10.571], [4.372, 2.923, 6.525], [5.309, 5.519, 8.729], [2.417, 1.786, 11.0], [6.172, 10.151, 14.25], [9.654, 9.525, 16.823], [8.049, 5.572, 16.892], [2.761, 3.176, 20.387], [4.511, 4.59, 20.873], [4.585, 5.612, 17.238], [6.756, 3.064, 14.8], [4.511, 9.838, 20.886], [6.266, 5.702, 20.592], [6.424, 8.063, 18.273], [9.76, 3.172, 20.391], [1.011, 4.588, 20.873], [2.624, 8.126, 18.245], [4.82, 8.199, 15.237], [2.761, 0.45, 20.59], [9.812, 8.281, 18.35], [4.51, 8.464, 22.358], [9.854, 2.908, 18.24], [8.007, 3.215, 22.346], [0.917, 10.26, 15.964], [6.249, 4.217, 16.543], [9.762, 1.922, 21.975], [2.76, 8.424, 20.403], [4.508, 3.218, 22.344], [1.012, 9.836, 20.886], [9.834, 1.521, 16.631], [2.912, 6.576, 16.93], [8.06, 1.77, 18.613], [1.267, 5.37, 16.891], [8.161, 6.982, 18.432], [8.013, 4.588, 20.876], [1.011, 6.022, 22.404], [6.29, 6.642, 16.82], [4.512, 0.779, 22.403], [6.258, 3.178, 20.389], [6.259, 8.426, 20.403], [0.759, 6.954, 18.054], [1.129, 4.354, 18.707], [1.012, 0.778, 22.405], [1.014, 3.217, 22.344], [7.956, 9.568, 18.756], [2.762, 7.169, 21.982], [7.919, 4.32, 18.618], [8.017, 6.022, 22.406], [9.761, 0.445, 20.595], [6.263, 0.45, 20.592], [0.995, 9.393, 18.844], [2.845, 4.059, 16.768], [6.637, 9.392, 16.592], [0.905, 1.897, 18.772], [9.762, 5.7, 20.588], [9.759, 8.422, 20.401], [4.511, 6.023, 22.402], [6.363, 2.93, 18.228], [8.01, 9.836, 20.888], [6.262, 1.926, 21.973], [9.873, 4.499, 16.823], [2.606, 2.784, 18.335], [6.854, 1.785, 16.345], [4.233, 9.702, 18.497], [2.762, 1.927, 21.972], [4.61, 1.743, 18.18], [2.76, 5.702, 20.588], [4.614, 7.133, 18.614], [10.615, 8.774, 14.626], [8.208, 0.425, 17.136], [8.012, 0.777, 22.408], [9.763, 7.168, 21.982], [1.012, 8.464, 22.358], [6.263, 7.171, 21.984], [2.3, 9.093, 16.594], [8.007, 8.462, 22.36], [4.607, 0.131, 15.991], [4.686, 0.01, 11.115], [5.369, 0.134, 13.091], [9.613, 6.388, 13.557], [8.261, 4.439, 14.643], [1.34, 6.283, 12.277], [8.933, 7.097, 15.888], [1.534, 5.361, 13.497], [4.669, 4.292, 18.742], [5.519, 9.466, 15.456], [1.443, 5.97, 14.855], [8.79, 4.375, 12.028]]}, "run_times": ["melt and quench of 2 cells with the learned potential PET-MAD, 64 runs (155 atoms): 3,953 to 5,178 s each on 4 vCPUs (AMD EPYC).", "r²SCAN relaxation, 128 runs (155 atoms): 99 to 904 s each on 16 vCPUs (AMD EPYC, Intel Xeon).", "HSE06 single point, 3 runs (155 atoms): 358 to 512 s each on 16 vCPUs (AMD EPYC)."]}